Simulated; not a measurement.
{"formula": "V6MoCr3", "space_group": "P2_1/m", "property": "orbital make-up of the electronic states", "method": {"name": "r²SCAN, with Löwdin's projections of the states", "program": "our DFT code", "known_error": "In our tests on 61 crystals, our DFT code and VASP agreed within 0.05 eV on a centre and 1 point on a share nine times in ten, but another choice of orbitals often changes a share by 10 to 60% of itself, and typically moves a centre by 0.1 eV, or by 0.3 for an early metal's d and 0.7 for a metal's p."}, "notes": ["Our DFT code projects the states on free atoms' orbitals, made orthogonal by Löwdin's method, and our own script averages over energy, so counts and shares are approximate.", "A shell's centre is the mean energy of the middle 80% of its filled states, over all its element's atoms, and its marks are the means around their 10% and 90% points. Its count includes its share of the bonds, so a formally empty shell has one too.", "Energies are from the Fermi level, and states are counted down to −17 eV. A shell may have gaps between its marks, so its centre is a mean and needn't be a level. Weight in a distant band can pull a mark far out, and the centre too.", "Densities of states are of both spins, and are converged to about 5%, except beside narrow peaks and in dips. Those at the Fermi level are averaged over about 0.1 eV, so beside a steep edge they take in its tail.", "The rest of the states lies in shells that aren't named, such as most elements' outer s, or in no orbital, as between the atoms. Most metals' empty p shells aren't projected on, so their neighbours' counts and shares take in part of that weight.", "The remaining notes are on the crystal's structure and ground state.", "r²SCAN puts the magnetic metals Cr, Fe and Co too low in energy beside many of their compounds, so one that has been made can seem unstable, most of all where that element is among its competing phases.", "r²SCAN can give a metal moments that are too large, or that the real one lacks, and can choose the wrong order."], "caution": "The crystal's structure or ground state is in some doubt; see the notes after the results.", "values": {"filled_shells": {"V 3d": {"electrons_per_atom": 3.9, "centre_eV": -1.54, "lower_mark_eV": -3.2, "upper_mark_eV": -0.3}, "Mo 4d": {"electrons_per_atom": 5.5, "centre_eV": -2.23, "lower_mark_eV": -3.7, "upper_mark_eV": -0.7}, "Cr 3d": {"electrons_per_atom": 5.2, "centre_eV": -1.65, "lower_mark_eV": -3.2, "upper_mark_eV": -0.5}}, "states_at_the_fermi_level_per_eV_per_atom": 0.96, "mean_states_per_eV_per_atom_in_ranges_from_the_fermi_level": {"−1.5 to 0 eV": 1.6, "−0.3 to 0 eV": 1.19, "0 to 0.3 eV": 0.79, "0 to 1.5 eV": 0.61}, "shares_at_the_fermi_level_percent": {"V 3d": 59, "Cr 3d": 21, "Mo 4d": 5, "the rest": 15}, "states_at_the_fermi_level_per_eV_per_atom_of_its_element": {"V 3d": 0.95, "Mo 4d": 0.44, "Cr 3d": 0.68}}, "structure": {"cell": {"a": 7.297, "b": 4.165, "c": 8.973, "beta": 105.95}, "sites": [["V", "2e", 0.0483, 0.25, 0.4019], ["V", "2e", 0.2422, 0.25, 0.9988], ["V", "2e", 0.3499, 0.25, 0.3064], ["V", "2e", 0.4458, 0.25, 0.5973], ["V", "2e", 0.658, 0.25, 0.2035], ["V", "2e", 0.8546, 0.25, 0.7973], ["Mo", "2e", 0.5511, 0.25, 0.8958], ["Cr", "2e", 0.1445, 0.25, 0.6978], ["Cr", "2e", 0.7516, 0.25, 0.4972], ["Cr", "2e", 0.9545, 0.25, 0.103]], "relaxed_in": "r²SCAN", "starting_structure": "a calculated one from the Alexandria database"}, "ground_state": {"method": "r²SCAN", "program": "our DFT code", "energy_above_hull_meV_per_atom": 41, "magnetic_order": "antiferromagnetic", "kind_of_order_is_decided_in_this_method": false}, "notes_on_the_results": {"notes": ["Within 1.5 eV of the Fermi level the density of states, per eV and atom and averaged over about 0.1 eV, is highest (1.85) at −0.80 eV. It stays above half of that from −2.08 to +0.03 eV, which reaches beyond those 1.5 eV. Within 1.5 eV of the Fermi level it is lowest (0.38) at +0.65 eV.", "The remaining notes are on the crystal's structure and ground state.", "The magnetic order is undecided, since the lowest states are too close to rank with confidence."]}, "run_times": {"this_property": ["Our DFT code, r²SCAN single point with density of states (40 atoms, 108 k-points, 640-point k-mesh for the density of states, spin-polarised): 17 min on 16 vCPUs (Intel Xeon)."]}}